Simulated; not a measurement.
{"formula": "VAlGe", "space_group": "P3_212", "property": "orbital make-up of the electronic states", "method": {"name": "r²SCAN, with Löwdin's projections of the states", "program": "our DFT code", "known_error": "In our tests on 61 crystals, our DFT code and VASP agreed within 0.05 eV on a centre and 1 point on a share nine times in ten, but another choice of orbitals often changes a share by 10 to 60% of itself, and typically moves a centre by 0.1 eV, or by 0.3 for an early metal's d and 0.7 for a metal's p."}, "notes": ["Our DFT code projects the states on free atoms' orbitals, made orthogonal by Löwdin's method, and our own script averages over energy, so counts and shares are approximate.", "A shell's centre is the mean energy of the middle 80% of its filled states, over all its element's atoms, and its marks are the means around their 10% and 90% points. Its count includes its share of the bonds, so a formally empty shell has one too.", "Energies are from the Fermi level, and states are counted down to −17 eV. A shell may have gaps between its marks, so its centre is a mean and needn't be a level. Weight in a distant band can pull a mark far out, and the centre too.", "Densities of states are of both spins, and are converged to about 5%, except beside narrow peaks and in dips. Those at the Fermi level are averaged over about 0.1 eV, so beside a steep edge they take in its tail.", "The rest of the states lies in shells that aren't named, such as most elements' outer s, or in no orbital, as between the atoms. Most metals' empty p shells aren't projected on, so their neighbours' counts and shares take in part of that weight.", "The remaining notes are on the crystal's structure and ground state.", "r²SCAN can give a metal moments that are too large, or that the real one lacks, and can choose the wrong order."], "caution": "The crystal's structure or ground state is in some doubt; see the notes after the results.", "values": {"filled_shells": {"V 3d": {"electrons_per_atom": 4.1, "centre_eV": -1.43, "lower_mark_eV": -4.3, "upper_mark_eV": -0.4}, "Al 3p": {"electrons_per_atom": 2.1, "centre_eV": -4.1, "lower_mark_eV": -10.3, "upper_mark_eV": -0.9}, "Ge 4s": {"electrons_per_atom": 1.3, "centre_eV": -8.57, "lower_mark_eV": -11.3, "upper_mark_eV": -2.9}, "Ge 4p": {"electrons_per_atom": 2.9, "centre_eV": -3.61, "lower_mark_eV": -7.4, "upper_mark_eV": -0.9}}, "states_at_the_fermi_level_per_eV_per_atom": 0.41, "mean_states_per_eV_per_atom_in_ranges_from_the_fermi_level": {"−1.5 to 0 eV": 0.89, "−0.3 to 0 eV": 0.43, "0 to 0.3 eV": 0.34, "0 to 1.5 eV": 0.45}, "shares_at_the_fermi_level_percent": {"V 3d": 72, "Al 3p": 10, "Ge 4p": 9, "Ge 4s": 1, "the rest": 7}, "states_at_the_fermi_level_per_eV_per_atom_of_its_element": {"V 3d": 0.9, "Al 3p": 0.12, "Ge 4s": 0.015, "Ge 4p": 0.12}}, "structure": {"cell": {"a": 4.778, "c": 6.628}, "sites": [["V", "3a", 0.1553, 0.8447, "2/3"], ["Al", "3a", 0.4939, 0.5061, "2/3"], ["Ge", "3a", 0.8301, 0.1699, "2/3"]], "relaxed_in": "r²SCAN", "starting_structure": "a calculated one, made by putting other elements into a structure from the Materials Project or the Crystallography Open Database and relaxing it with the learned potential PET-OMat"}, "ground_state": {"method": "r²SCAN", "program": "our DFT code", "energy_above_hull_meV_per_atom": 68, "magnetic_order": "antiferromagnetic"}, "notes_on_the_results": {"notes": ["Within 1.5 eV of the Fermi level the density of states, per eV and atom and averaged over about 0.1 eV, is highest (1.40) at −1.05 eV. It stays above half of that from −1.73 to −0.48 eV, which reaches beyond those 1.5 eV. Within 1.5 eV of the Fermi level it is lowest (0.083) at +1.35 eV.", "The remaining notes are on the crystal's structure and ground state.", "Another structure of this formula, one built by analogy with a form of MnAlGe, in space group P4/nmm, lies 46 meV per atom below the crystal.", "In its magnetic order, a distortion shifts atoms by up to 0.01 Å, which is averaged out in the structure that is given."]}, "run_times": {"this_property": ["Our DFT code, r²SCAN single point with density of states (18 atoms, 200 k-points, 1,500-point k-mesh for the density of states, spin-polarised): 2.8 min on 16 vCPUs (AMD EPYC)."]}}